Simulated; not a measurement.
{"formula": "Nb6MnRh", "space_group": "I4/mmm", "property": "electric field gradients and quadrupole couplings", "method": {"name": "r²SCAN", "program": "dft", "known_error": "In our tests on 74 crystals, none a known magnet or with a U, 83 quadrupole couplings lay typically 10% from the measured ones, but small ones can be far off, and in four salts with nearly degenerate d orbitals Fe's Mössbauer splittings were mostly 1.6 to 3 times too large."}, "notes": ["The gradients are for atoms at rest. Vzz is the tensor's principal value of largest size. A coupling is the size of eQVzz/h, for the isotope's tabulated quadrupole moment Q (Stone, IAEA, INDC(NDS)-0833, 2021). A site's number counts its element's sites in the structure's order.", "The gradients are those of the magnetic state, whose order, uneven filling of the orbitals or slight distortion can give a site a gradient or an asymmetry that the structure's symmetry forbids. Where it makes a site's atoms differ, the largest is given. An NQR line leaves out the hyperfine field of that order, which would split it.", "The remaining notes are on the crystal's structure and ground state.", "r²SCAN can give a metal moments that are too large, or that the real one lacks, and can choose the wrong order."], "caution": "Some of these results are doubtful; see the notes after them.", "structure": {"cell": {"a": 4.604, "c": 12.757}, "sites": [["Nb", "4e", 0, 0, 0.2461], ["Nb", "8g", 0, 0.5, 0.1238], ["Mn", "2a", 0, 0, 0], ["Rh", "2b", 0, 0, 0.5]], "relaxed_in": "r²SCAN", "starting_structure": "a calculated one from the Alexandria database"}, "values": {"sites": {"Nb1": {"Vzz_1e21_V_per_m2": 6.71, "asymmetry": 0.0, "Vzz_axis": "along c", "isotope": "93Nb", "quadrupole_coupling_size_MHz": 51.9, "highest_NQR_line_MHz": 8.66}, "Nb2": {"Vzz_1e21_V_per_m2": 1.72, "asymmetry": 0.4, "Vzz_axis": "along c", "isotope": "93Nb", "quadrupole_coupling_size_MHz": 13.3, "highest_NQR_line_MHz": 2.18}, "Mn": {"Vzz_1e21_V_per_m2": -4.85, "asymmetry": 0.0, "isotope": "55Mn", "quadrupole_coupling_size_MHz": 38.7, "highest_NQR_line_MHz": 11.6}, "Rh": {"Vzz_1e21_V_per_m2": -4.16, "asymmetry": 0.0}}}, "ground_state": {"method": "r²SCAN", "program": "dft", "energy_above_hull_meV_per_atom": 73, "magnetic_order": "antiferromagnetic"}, "notes_on_the_results": {"notes": ["At Nb2, a coarser mesh of k-points changes the gradient by 6%.", "By Löwdin's projections, Nb1's d orbitals hold 4.42 electrons, and dxy + dx²−y² − (dxz + dyz)/2 − dz² is +0.01, with z along the axis of Vzz; Nb2's d orbitals hold 4.31 electrons, and dxy + dx²−y² − (dxz + dyz)/2 − dz² is +0.03, with z along the axis of Vzz. These counts move charge from anions to cations, so they compare only between sites with like neighbours, and to about 0.03 electron. A positive imbalance makes Vzz more positive, but uneven p orbitals, which aren't counted, often outweigh it.", "At Mn and Rh, a coarser mesh of k-points may change the gradient by up to a quarter, or by 0.04 × 10²¹ V/m² where it is small."]}, "run_times": {"this_property": ["r²SCAN single point with electric field gradients, 2 runs (16 atoms, spin-polarised): 35 s (324 k-points) and 41 s (726 k-points) on 16 vCPUs.", "r²SCAN single point (16 atoms, 324 k-points, spin-polarised): 38 s on 16 vCPUs (Intel Xeon).", "Together these used 30 vCPU-minutes."]}}